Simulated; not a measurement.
{"material": "amorphous Sr₀.₉Al₀.₁O₁.₀₅ on GaN", "family": "amorphous insulators on GaN and silicon carbide", "design": {"channel": "GaN", "host": "Sr", "guest": "Al", "share": 0.1, "nitrogen": 0}, "what": "one periodic stack of amorphous Sr₀.₉Al₀.₁O₁.₀₅ and GaN(0001), with two interfaces", "formula": "Al6Ga120Sr49H18N120O67", "method": "Quenched from the melt with the learned potential PET-MAD, and partly relaxed in r²SCAN with the channel's inner planes held. The barriers use this stack's line-up, HSE06 edges for the channel, and dielectric-dependent PBE0 edges for the vibrating glass. The channel is two mirrored halves, whose backs are capped with hydrogen and face each other across a gap.", "check_against_measurements": {"summary": "Barriers for holes were compared with 18 photoemission values from three groups, mostly of simple oxides on GaN. A change of insulator within one group's values was 0.63 eV off, against 1.03 eV for predicting no change, but among the metal oxides alone it was hardly better than predicting no change. Barriers for electrons failed the same check (1.6 eV off, no better than no change), and oxynitrides, the interface's own dipole and the other properties are unchecked.", "properties": {"barrier for holes": {"bar": "missed, with an error in a change of 0.63 eV, where 0.5 was allowed and predicting no change gives 1.03", "least_change_taken_as_resolved": "0.65 eV"}}, "failed": {"barrier for electrons": "an error in a change of 1.63 eV, against a bar of 0.50 and 1.60 for predicting no change"}}, "known_limit": "Against 12 measured cases on GaN and SiC, ten of this method's conduction edges were within about 0.8 eV, as often high as low. MgO's was about 3 eV too low, and that of an oxide of Al and Ti 1.5 eV too high. So a change in the barrier for electrons between insulators was no better than predicting none.", "caveats": ["By our own rule, a cell is partly crystallised if its cations' strongest Bragg peak is over half a perfect crystal's. Glassy ones have 0.15 to 0.4 of it, and some lie between.", "The hybrid's gaps of these glasses can miss those of real films by about 2 eV either way. Silica's is 9.9 eV against a measured 8.9 (Afanas'ev and Stesmans, 2000), and MgO's barriers on GaN are 2.3 eV for holes and 0.1 for electrons, against a measured 1.2 and 2.8 (Supardan and colleagues, 2019)."], "quench_ps": 13.8, "partly_crystallised": false, "strongest_bragg_peak_of_the_cations": 0.234, "barriers_ev": {"electrons": 1.38, "holes": -0.024}, "r2scan_gap_at_one_k_point_ev": 1.104, "largest_force_left_ev_angstrom": 0.292, "structure_from_learned_potential": {"lattice_angstrom": [[9.567, 5.524, 0.0], [-9.567, 5.524, 0.0], [0.0, 0.0, 52.881]], "sites_fractional": [["Ga", 0.0145, 0.4932, 0.5314], ["Ga", 0.1717, 0.8371, 0.53], ["Ga", 0.007, 0.0046, 0.5316], ["Ga", 0.1612, 0.3508, 0.5304], ["Ga", 0.3333, 0.6681, 0.5227], ["Ga", 0.3402, 0.1692, 0.5324], ["Ga", 0.4924, 0.4949, 0.5316], ["Ga", 0.6606, 0.8214, 0.5314], ["Ga", 0.4996, 0.0011, 0.531], ["Ga", 0.6711, 0.3348, 0.532], ["Ga", 0.8436, 0.6721, 0.5309], ["Ga", 0.8281, 0.1624, 0.5319], ["N", 0.1658, 0.6676, 0.5176], ["N", 0.3355, 0.0018, 0.518], ["N", 0.1712, 0.1795, 0.521], ["N", 0.3336, 0.5017, 0.5168], ["N", 0.5014, 0.8355, 0.5179], ["N", 0.5051, 0.3355, 0.519], ["N", 0.6676, 0.658, 0.519], ["N", 0.8316, 0.9952, 0.5206], ["N", 0.6662, 0.1667, 0.5187], ["N", 0.8449, 0.5019, 0.5209], ["N", 0.0055, 0.839, 0.518], ["N", 0.9883, 0.3216, 0.5166], ["Ga", 0.1641, 0.6667, 0.4804], ["Ga", 0.334, 0.0008, 0.4815], ["Ga", 0.1677, 0.1684, 0.4826], ["Ga", 0.3338, 0.4981, 0.4801], ["Ga", 0.5026, 0.8362, 0.4806], ["Ga", 0.501, 0.3333, 0.4821], ["Ga", 0.6668, 0.665, 0.482], ["Ga", 0.8336, 1.0, 0.4825], ["Ga", 0.6672, 0.1674, 0.4819], ["Ga", 0.8345, 0.4998, 0.4826], ["Ga", 0.0003, 0.8342, 0.4814], ["Ga", 0.9979, 0.3313, 0.4807], ["N", 0.0, 0.5, 0.4694], ["N", 0.1667, 0.8333, 0.4694], ["N", 0.0, 0.0, 0.4694], ["N", 0.1667, 0.3333, 0.4694], ["N", 0.3333, 0.6667, 0.4694], ["N", 0.3333, 0.1667, 0.4694], ["N", 0.5, 0.5, 0.4694], ["N", 0.6667, 0.8333, 0.4694], ["N", 0.5, 0.0, 0.4694], ["N", 0.6667, 0.3333, 0.4694], ["N", 0.8333, 0.6667, 0.4694], ["N", 0.8333, 0.1667, 0.4694], ["Ga", 0.0, 0.5, 0.4324], ["Ga", 0.1667, 0.8333, 0.4324], ["Ga", 0.0, 0.0, 0.4324], ["Ga", 0.1667, 0.3333, 0.4324], ["Ga", 0.3333, 0.6667, 0.4324], ["Ga", 0.3333, 0.1667, 0.4324], ["Ga", 0.5, 0.5, 0.4324], ["Ga", 0.6667, 0.8333, 0.4324], ["Ga", 0.5, 0.0, 0.4324], ["Ga", 0.6667, 0.3333, 0.4324], ["Ga", 0.8333, 0.6667, 0.4324], ["Ga", 0.8333, 0.1667, 0.4324], ["N", 0.1667, 0.6667, 0.4202], ["N", 0.3333, 1.0, 0.4202], ["N", 0.1667, 0.1667, 0.4202], ["N", 0.3333, 0.5, 0.4202], ["N", 0.5, 0.8333, 0.4202], ["N", 0.5, 0.3333, 0.4202], ["N", 0.6667, 0.6667, 0.4202], ["N", 0.8333, 1.0, 0.4202], ["N", 0.6667, 0.1667, 0.4202], ["N", 0.8333, 0.5, 0.4202], ["N", 0.0, 0.8333, 0.4202], ["N", 1.0, 0.3333, 0.4202], ["Ga", 0.1667, 0.6667, 0.3832], ["Ga", 0.3333, 1.0, 0.3832], ["Ga", 0.1667, 0.1667, 0.3832], ["Ga", 0.3333, 0.5, 0.3832], ["Ga", 0.5, 0.8333, 0.3832], ["Ga", 0.5, 0.3333, 0.3832], ["Ga", 0.6667, 0.6667, 0.3832], ["Ga", 0.8333, 1.0, 0.3832], ["Ga", 0.6667, 0.1667, 0.3832], ["Ga", 0.8333, 0.5, 0.3832], ["Ga", 0.0, 0.8333, 0.3832], ["Ga", 1.0, 0.3333, 0.3832], ["N", 0.0, 0.5, 0.3711], ["N", 0.1667, 0.8333, 0.3711], ["N", 0.0, 0.0, 0.3711], ["N", 0.1667, 0.3333, 0.3711], ["N", 0.3333, 0.6667, 0.3711], ["N", 0.3333, 0.1667, 0.3711], ["N", 0.5, 0.5, 0.3711], ["N", 0.6667, 0.8333, 0.3711], ["N", 0.5, 0.0, 0.3711], ["N", 0.6667, 0.3333, 0.3711], ["N", 0.8333, 0.6667, 0.3711], ["N", 0.8333, 0.1667, 0.3711], ["Ga", 0.0, 0.5, 0.3341], ["Ga", 0.1667, 0.8333, 0.3341], ["Ga", 0.0, 0.0, 0.3341], ["Ga", 0.1667, 0.3333, 0.3341], ["Ga", 0.3333, 0.6667, 0.3341], ["Ga", 0.3333, 0.1667, 0.3341], ["Ga", 0.5, 0.5, 0.3341], ["Ga", 0.6667, 0.8333, 0.3341], ["Ga", 0.5, 0.0, 0.3341], ["Ga", 0.6667, 0.3333, 0.3341], ["Ga", 0.8333, 0.6667, 0.3341], ["Ga", 0.8333, 0.1667, 0.3341], ["N", 0.1667, 0.6667, 0.322], ["N", 0.3333, 1.0, 0.322], ["N", 0.1667, 0.1667, 0.322], ["N", 0.3333, 0.5, 0.322], ["N", 0.5, 0.8333, 0.322], ["N", 0.5, 0.3333, 0.322], ["N", 0.6667, 0.6667, 0.322], ["N", 0.8333, 1.0, 0.322], ["N", 0.6667, 0.1667, 0.322], ["N", 0.8333, 0.5, 0.322], ["N", 0.0, 0.8333, 0.322], ["N", 1.0, 0.3333, 0.322], ["H", 0.3333, 1.0, 0.3027], ["H", 0.1667, 0.1667, 0.3027], ["H", 0.3333, 0.5, 0.3027], ["H", 0.5, 0.8333, 0.3027], ["H", 0.6667, 0.6667, 0.3027], ["H", 0.6667, 0.1667, 0.3027], ["H", 0.8333, 0.5, 0.3027], ["H", 0.0, 0.8333, 0.3027], ["H", 1.0, 0.3333, 0.3027], ["Ga", 0.9981, 0.4984, 0.9973], ["Ga", 0.182, 0.8342, 0.9995], ["Ga", 0.0096, 0.997, 0.9964], ["Ga", 0.1642, 0.3288, 0.9973], ["Ga", 0.3321, 0.6613, 0.9989], ["Ga", 0.3539, 0.1666, 0.0035], ["Ga", 0.4961, 0.4953, 0.0009], ["Ga", 0.6711, 0.8327, 0.9966], ["Ga", 0.5025, 0.0067, 0.0082], ["Ga", 0.6433, 0.3135, 0.0017], ["Ga", 0.8306, 0.6611, 0.0069], ["Ga", 0.8283, 0.1595, 0.9983], ["N", 0.1661, 0.6608, 0.0116], ["N", 0.3325, 0.996, 0.0159], ["N", 0.1761, 0.1638, 0.0101], ["N", 0.3289, 0.4957, 0.012], ["N", 0.5029, 0.8347, 0.0108], ["N", 0.5004, 0.3401, 0.0157], ["N", 0.6655, 0.667, 0.0121], ["N", 0.8395, 0.9957, 0.01], ["N", 0.6725, 0.1679, 0.0148], ["N", 0.8227, 0.4874, 0.0105], ["N", 0.0044, 0.8271, 0.0108], ["N", 0.9964, 0.3294, 0.0103], ["Ga", 0.1667, 0.6654, 0.0485], ["Ga", 0.3315, 0.9993, 0.0517], ["Ga", 0.1674, 0.1671, 0.0481], ["Ga", 0.3315, 0.4985, 0.0487], ["Ga", 0.5002, 0.8308, 0.0491], ["Ga", 0.5002, 0.3349, 0.0512], ["Ga", 0.6645, 0.6669, 0.0496], ["Ga", 0.8343, 0.9993, 0.0477], ["Ga", 0.6699, 0.1686, 0.051], ["Ga", 0.8329, 0.4964, 0.0493], ["Ga", 0.0029, 0.8356, 0.0491], ["Ga", 0.9999, 0.3328, 0.0478], ["N", 0.0, 0.5, 0.0612], ["N", 0.1667, 0.8333, 0.0612], ["N", 0.0, 0.0, 0.0612], ["N", 0.1667, 0.3333, 0.0612], ["N", 0.3333, 0.6667, 0.0612], ["N", 0.3333, 0.1667, 0.0612], ["N", 0.5, 0.5, 0.0612], ["N", 0.6667, 0.8333, 0.0612], ["N", 0.5, 0.0, 0.0612], ["N", 0.6667, 0.3333, 0.0612], ["N", 0.8333, 0.6667, 0.0612], ["N", 0.8333, 0.1667, 0.0612], ["Ga", 0.0, 0.5, 0.0982], ["Ga", 0.1667, 0.8333, 0.0982], ["Ga", 0.0, 0.0, 0.0982], ["Ga", 0.1667, 0.3333, 0.0982], ["Ga", 0.3333, 0.6667, 0.0982], ["Ga", 0.3333, 0.1667, 0.0982], ["Ga", 0.5, 0.5, 0.0982], ["Ga", 0.6667, 0.8333, 0.0982], ["Ga", 0.5, 0.0, 0.0982], ["Ga", 0.6667, 0.3333, 0.0982], ["Ga", 0.8333, 0.6667, 0.0982], ["Ga", 0.8333, 0.1667, 0.0982], ["N", 0.1667, 0.6667, 0.1103], ["N", 0.3333, 1.0, 0.1103], ["N", 0.1667, 0.1667, 0.1103], ["N", 0.3333, 0.5, 0.1103], ["N", 0.5, 0.8333, 0.1103], ["N", 0.5, 0.3333, 0.1103], ["N", 0.6667, 0.6667, 0.1103], ["N", 0.8333, 1.0, 0.1103], ["N", 0.6667, 0.1667, 0.1103], ["N", 0.8333, 0.5, 0.1103], ["N", 0.0, 0.8333, 0.1103], ["N", 1.0, 0.3333, 0.1103], ["Ga", 0.1667, 0.6667, 0.1473], ["Ga", 0.3333, 1.0, 0.1473], ["Ga", 0.1667, 0.1667, 0.1473], ["Ga", 0.3333, 0.5, 0.1473], ["Ga", 0.5, 0.8333, 0.1473], ["Ga", 0.5, 0.3333, 0.1473], ["Ga", 0.6667, 0.6667, 0.1473], ["Ga", 0.8333, 1.0, 0.1473], ["Ga", 0.6667, 0.1667, 0.1473], ["Ga", 0.8333, 0.5, 0.1473], ["Ga", 0.0, 0.8333, 0.1473], ["Ga", 1.0, 0.3333, 0.1473], ["N", 0.0, 0.5, 0.1594], ["N", 0.1667, 0.8333, 0.1594], ["N", 0.0, 0.0, 0.1594], ["N", 0.1667, 0.3333, 0.1594], ["N", 0.3333, 0.6667, 0.1594], ["N", 0.3333, 0.1667, 0.1594], ["N", 0.5, 0.5, 0.1594], ["N", 0.6667, 0.8333, 0.1594], ["N", 0.5, 0.0, 0.1594], ["N", 0.6667, 0.3333, 0.1594], ["N", 0.8333, 0.6667, 0.1594], ["N", 0.8333, 0.1667, 0.1594], ["Ga", 0.0, 0.5, 0.1965], ["Ga", 0.1667, 0.8333, 0.1965], ["Ga", 0.0, 0.0, 0.1965], ["Ga", 0.1667, 0.3333, 0.1965], ["Ga", 0.3333, 0.6667, 0.1965], ["Ga", 0.3333, 0.1667, 0.1965], ["Ga", 0.5, 0.5, 0.1965], ["Ga", 0.6667, 0.8333, 0.1965], ["Ga", 0.5, 0.0, 0.1965], ["Ga", 0.6667, 0.3333, 0.1965], ["Ga", 0.8333, 0.6667, 0.1965], ["Ga", 0.8333, 0.1667, 0.1965], ["N", 0.1667, 0.6667, 0.2086], ["N", 0.3333, 1.0, 0.2086], ["N", 0.1667, 0.1667, 0.2086], ["N", 0.3333, 0.5, 0.2086], ["N", 0.5, 0.8333, 0.2086], ["N", 0.5, 0.3333, 0.2086], ["N", 0.6667, 0.6667, 0.2086], ["N", 0.8333, 1.0, 0.2086], ["N", 0.6667, 0.1667, 0.2086], ["N", 0.8333, 0.5, 0.2086], ["N", 0.0, 0.8333, 0.2086], ["N", 1.0, 0.3333, 0.2086], ["H", 0.3333, 1.0, 0.2278], ["H", 0.1667, 0.1667, 0.2278], ["H", 0.3333, 0.5, 0.2278], ["H", 0.5, 0.8333, 0.2278], ["H", 0.6667, 0.6667, 0.2278], ["H", 0.6667, 0.1667, 0.2278], ["H", 0.8333, 0.5, 0.2278], ["H", 0.0, 0.8333, 0.2278], ["H", 1.0, 0.3333, 0.2278], ["Sr", 0.3074, 0.4115, 0.6511], ["O", 0.9684, 0.452, 0.6462], ["O", 0.255, 0.2017, 0.906], ["Sr", 0.7937, 0.7603, 0.7668], ["Sr", 0.6905, 0.205, 0.7034], ["O", 0.6979, 0.5479, 0.6286], ["O", 0.3113, 0.0396, 0.7328], ["Sr", 0.279, 0.2015, 0.9492], ["O", 0.0913, 0.7357, 0.9072], ["Sr", 0.7124, 0.5569, 0.8275], ["Sr", 0.7819, 0.3266, 0.9432], ["Al", 0.0293, 0.8404, 0.5774], ["O", 0.3063, 0.6868, 0.7389], ["O", 0.2376, 0.8818, 0.8531], ["Sr", 0.4959, 0.125, 0.7688], ["O", 0.9705, 0.3758, 0.7905], ["Al", 0.6679, 0.6808, 0.6424], ["O", 0.949, 0.3067, 0.9143], ["Sr", 0.3698, 0.23, 0.7044], ["O", 0.6421, 0.7936, 0.9622], ["O", 0.8716, 0.6986, 0.5661], ["O", 0.6231, 0.7678, 0.6193], ["Sr", 0.4011, 0.3512, 0.781], ["Al", 0.0369, 0.5128, 0.6779], ["O", 0.7103, 0.2165, 0.7466], ["Sr", 0.7543, 0.2678, 0.8205], ["O", 0.9244, 0.1186, 0.6235], ["Sr", 0.4859, 0.791, 0.7712], ["O", 0.274, 0.0939, 0.7955], ["O", 0.4987, 0.1873, 0.9773], ["Sr", 0.1138, 0.9648, 0.8852], ["O", 0.8867, 0.5168, 0.8423], ["Sr", 0.3045, 0.7815, 0.8857], ["O", 0.8298, 0.7904, 0.6592], ["Sr", 0.1285, 0.337, 0.7173], ["Sr", 0.9535, 0.2337, 0.6639], ["O", 0.4939, 0.4804, 0.9666], ["O", 0.9854, 0.7279, 0.7574], ["O", 0.8829, 0.9754, 0.7452], ["Sr", 0.4216, 0.6637, 0.6994], ["O", 0.732, 0.0403, 0.6799], ["O", 0.0221, 0.6608, 0.6846], ["O", 0.1975, 0.5113, 0.6799], ["Sr", 0.0283, 0.7629, 0.9469], ["O", 0.1444, 0.259, 0.7619], ["O", 0.9347, 0.3722, 0.6994], ["Sr", 0.078, 0.2599, 0.8781], ["O", 0.2372, 0.446, 0.6115], ["O", 0.323, 0.6946, 0.8062], ["O", 0.1249, 0.4581, 0.5572], ["Sr", 0.0713, 0.0267, 0.6417], ["O", 0.6147, 0.0206, 0.7922], ["Al", 0.5393, 0.5423, 0.7361], ["O", 0.3581, 0.6564, 0.9644], ["O", 0.6222, 0.7782, 0.5643], ["Sr", 0.0736, 0.2014, 0.8108], ["O", 0.9873, 0.5244, 0.9633], ["Sr", 0.4578, 0.922, 0.8299], ["Sr", 0.9485, 0.6647, 0.64], ["Sr", 0.2103, 0.5015, 0.7739], ["O", 0.5566, 0.1523, 0.8486], ["O", 0.5717, 0.2987, 0.6794], ["Sr", 0.3796, 0.2093, 0.8389], ["O", 0.1248, 0.1792, 0.6826], ["Sr", 0.9199, 0.0921, 0.937], ["Sr", 0.7117, 0.5473, 0.6911], ["Sr", 0.1223, 0.0289, 0.7567], ["O", 0.7605, 0.1235, 0.966], ["O", 0.1005, 0.0733, 0.8464], ["O", 0.3123, 0.194, 0.6264], ["O", 0.063, 0.8595, 0.61], ["Sr", 0.8421, 0.142, 0.7667], ["O", 0.022, 0.9926, 0.5668], ["Sr", 0.6352, 0.8124, 0.9001], ["Sr", 0.0948, 0.534, 0.8282], ["Sr", 0.6722, 0.9879, 0.6373], ["O", 0.6822, 0.3287, 0.5674], ["O", 0.9, 0.2001, 0.8458], ["O", 0.8867, 0.9707, 0.8952], ["Sr", 0.5614, 0.2941, 0.6359], ["Sr", 0.8109, 0.4525, 0.7615], ["Sr", 0.1626, 0.4903, 0.9356], ["O", 0.525, 0.5937, 0.7673], ["Al", 0.6586, 0.1648, 0.5781], ["O", 0.8169, 0.1676, 0.5679], ["Al", 0.4957, 0.6266, 0.9527], ["O", 0.033, 0.9877, 0.9624], ["O", 0.6192, 0.1399, 0.6109], ["O", 0.1702, 0.8292, 0.5646], ["Sr", 0.9384, 0.5107, 0.8858], ["O", 0.7003, 0.3687, 0.9058], ["Sr", 0.2393, 0.259, 0.5868], ["O", 0.6185, 0.4389, 0.7348], ["O", 0.4691, 0.5951, 0.9205], ["Sr", 0.3387, 0.0041, 0.5946], ["Sr", 0.8088, 0.9527, 0.5867], ["O", 0.6482, 0.6977, 0.7194], ["O", 0.5178, 0.009, 0.5655], ["Sr", 0.4871, 0.9281, 0.9529], ["Sr", 0.9987, 0.3626, 0.6024], ["O", 0.1867, 0.5292, 0.8712], ["Sr", 0.5038, 0.4054, 0.8992], ["O", 0.5317, 0.952, 0.9111], ["O", 0.5351, 0.5933, 0.6652], ["O", 0.1464, 0.309, 0.963], ["Sr", 0.0978, 0.8836, 0.8189], ["O", 0.3781, 0.4464, 0.7203], ["O", 0.2819, 0.3953, 0.8143], ["O", 0.3528, 0.1615, 0.566], ["O", 0.8469, 0.8082, 0.813], ["O", 0.5167, 0.4581, 0.8566], ["Sr", 0.4093, 0.6439, 0.5875], ["Sr", 0.1581, 0.7734, 0.7255], ["Sr", 0.6597, 0.5315, 0.5837], ["Sr", 0.8224, 0.9514, 0.8464], ["O", 0.565, 0.825, 0.8583], ["O", 0.2453, 0.8715, 0.9672], ["Sr", 0.8257, 0.9131, 0.7009], ["Sr", 0.6786, 0.1552, 0.8842], ["O", 0.4382, 0.4692, 0.5652], ["Sr", 0.4012, 0.5808, 0.8436], ["O", 0.6224, 0.3647, 0.7956]]}, "structure_after_r2scan": {"lattice_angstrom": [[9.567, 5.524, 0.0], [-9.567, 5.524, 0.0], [0.0, 0.0, 52.881]], "sites_fractional": [["Ga", 0.0134, 0.4938, 0.5313], ["Ga", 0.171, 0.8382, 0.5305], ["Ga", 0.0052, 0.0049, 0.5312], ["Ga", 0.1597, 0.3504, 0.5299], ["Ga", 0.3315, 0.6669, 0.524], ["Ga", 0.3382, 0.1705, 0.5322], ["Ga", 0.4927, 0.4971, 0.5317], ["Ga", 0.6631, 0.8246, 0.5316], ["Ga", 0.4987, 0.002, 0.5313], ["Ga", 0.6701, 0.3359, 0.5316], ["Ga", 0.8435, 0.6728, 0.5308], ["Ga", 0.827, 0.1641, 0.5318], ["N", 0.1655, 0.6688, 0.5178], ["N", 0.3346, 0.0028, 0.5182], ["N", 0.1695, 0.1795, 0.5204], ["N", 0.3329, 0.5018, 0.5168], ["N", 0.5, 0.835, 0.5184], ["N", 0.5042, 0.337, 0.5189], ["N", 0.668, 0.66, 0.5189], ["N", 0.8316, 0.9977, 0.5201], ["N", 0.6649, 0.1673, 0.5185], ["N", 0.8441, 0.5025, 0.5205], ["N", 0.0053, 0.8395, 0.5178], ["N", 0.9873, 0.3229, 0.5163], ["Ga", 0.1645, 0.6671, 0.4808], ["Ga", 0.3339, 0.0009, 0.4818], ["Ga", 0.1674, 0.1686, 0.4827], ["Ga", 0.3338, 0.4985, 0.4803], ["Ga", 0.5021, 0.8359, 0.4812], ["Ga", 0.5008, 0.3336, 0.4822], ["Ga", 0.6668, 0.6652, 0.4822], ["Ga", 0.8336, 0.0004, 0.4826], ["Ga", 0.667, 0.1673, 0.4819], ["Ga", 0.8346, 0.5, 0.4827], ["Ga", 0.0004, 0.8342, 0.4815], ["Ga", 0.9977, 0.3314, 0.4806], ["N", 0.0, 0.5, 0.4694], ["N", 0.1667, 0.8333, 0.4694], ["N", 0.0, 0.0, 0.4694], ["N", 0.1667, 0.3333, 0.4694], ["N", 0.3333, 0.6667, 0.4694], ["N", 0.3333, 0.1667, 0.4694], ["N", 0.5, 0.5, 0.4694], ["N", 0.6667, 0.8333, 0.4694], ["N", 0.5, 0.0, 0.4694], ["N", 0.6667, 0.3333, 0.4694], ["N", 0.8333, 0.6667, 0.4694], ["N", 0.8333, 0.1667, 0.4694], ["Ga", 0.0, 0.5, 0.4324], ["Ga", 0.1667, 0.8333, 0.4324], ["Ga", 0.0, 0.0, 0.4324], ["Ga", 0.1667, 0.3333, 0.4324], ["Ga", 0.3333, 0.6667, 0.4324], ["Ga", 0.3333, 0.1667, 0.4324], ["Ga", 0.5, 0.5, 0.4324], ["Ga", 0.6667, 0.8333, 0.4324], ["Ga", 0.5, 0.0, 0.4324], ["Ga", 0.6667, 0.3333, 0.4324], ["Ga", 0.8333, 0.6667, 0.4324], ["Ga", 0.8333, 0.1667, 0.4324], ["N", 0.1667, 0.6667, 0.4202], ["N", 0.3333, 1.0, 0.4202], ["N", 0.1667, 0.1667, 0.4202], ["N", 0.3333, 0.5, 0.4202], ["N", 0.5, 0.8333, 0.4202], ["N", 0.5, 0.3333, 0.4202], ["N", 0.6667, 0.6667, 0.4202], ["N", 0.8333, 1.0, 0.4202], ["N", 0.6667, 0.1667, 0.4202], ["N", 0.8333, 0.5, 0.4202], ["N", 0.0, 0.8333, 0.4202], ["N", 1.0, 0.3333, 0.4202], ["Ga", 0.1667, 0.6667, 0.3832], ["Ga", 0.3333, 1.0, 0.3832], ["Ga", 0.1667, 0.1667, 0.3832], ["Ga", 0.3333, 0.5, 0.3832], ["Ga", 0.5, 0.8333, 0.3832], ["Ga", 0.5, 0.3333, 0.3832], ["Ga", 0.6667, 0.6667, 0.3832], ["Ga", 0.8333, 1.0, 0.3832], ["Ga", 0.6667, 0.1667, 0.3832], ["Ga", 0.8333, 0.5, 0.3832], ["Ga", 0.0, 0.8333, 0.3832], ["Ga", 1.0, 0.3333, 0.3832], ["N", 0.0, 0.5, 0.3711], ["N", 0.1667, 0.8333, 0.3711], ["N", 0.0, 0.0, 0.3711], ["N", 0.1667, 0.3333, 0.3711], ["N", 0.3333, 0.6667, 0.3711], ["N", 0.3333, 0.1667, 0.3711], ["N", 0.5, 0.5, 0.3711], ["N", 0.6667, 0.8333, 0.3711], ["N", 0.5, 0.0, 0.3711], ["N", 0.6667, 0.3333, 0.3711], ["N", 0.8333, 0.6667, 0.3711], ["N", 0.8333, 0.1667, 0.3711], ["Ga", 0.0, 0.5, 0.3341], ["Ga", 0.1667, 0.8333, 0.3341], ["Ga", 0.0, 0.0, 0.3341], ["Ga", 0.1667, 0.3333, 0.3341], ["Ga", 0.3333, 0.6667, 0.3341], ["Ga", 0.3333, 0.1667, 0.3341], ["Ga", 0.5, 0.5, 0.3341], ["Ga", 0.6667, 0.8333, 0.3341], ["Ga", 0.5, 0.0, 0.3341], ["Ga", 0.6667, 0.3333, 0.3341], ["Ga", 0.8333, 0.6667, 0.3341], ["Ga", 0.8333, 0.1667, 0.3341], ["N", 0.1667, 0.6667, 0.322], ["N", 0.3333, 1.0, 0.322], ["N", 0.1667, 0.1667, 0.322], ["N", 0.3333, 0.5, 0.322], ["N", 0.5, 0.8333, 0.322], ["N", 0.5, 0.3333, 0.322], ["N", 0.6667, 0.6667, 0.322], ["N", 0.8333, 1.0, 0.322], ["N", 0.6667, 0.1667, 0.322], ["N", 0.8333, 0.5, 0.322], ["N", 0.0, 0.8333, 0.322], ["N", 1.0, 0.3333, 0.322], ["H", 0.3333, 1.0, 0.3027], ["H", 0.1667, 0.1667, 0.3027], ["H", 0.3333, 0.5, 0.3027], ["H", 0.5, 0.8333, 0.3027], ["H", 0.6667, 0.6667, 0.3027], ["H", 0.6667, 0.1667, 0.3027], ["H", 0.8333, 0.5, 0.3027], ["H", 0.0, 0.8333, 0.3027], ["H", 1.0, 0.3333, 0.3027], ["Ga", 0.9979, 0.4992, 0.9967], ["Ga", 0.1799, 0.8354, 0.9991], ["Ga", 0.0045, 0.9958, 0.9963], ["Ga", 0.1637, 0.3297, 0.9966], ["Ga", 0.331, 0.6625, 0.9984], ["Ga", 0.3496, 0.165, 0.0037], ["Ga", 0.4954, 0.4957, 0.0006], ["Ga", 0.6663, 0.8333, 0.9961], ["Ga", 0.5027, 0.0172, 0.0047], ["Ga", 0.6462, 0.3144, 0.0022], ["Ga", 0.8289, 0.6623, 0.0067], ["Ga", 0.8266, 0.1593, 0.9979], ["N", 0.165, 0.6619, 0.0113], ["N", 0.3305, 0.9955, 0.0159], ["N", 0.1733, 0.1636, 0.01], ["N", 0.3286, 0.4965, 0.0119], ["N", 0.5004, 0.8395, 0.01], ["N", 0.4996, 0.3388, 0.0151], ["N", 0.6636, 0.6678, 0.012], ["N", 0.8362, 0.995, 0.01], ["N", 0.6744, 0.1694, 0.0151], ["N", 0.8233, 0.4896, 0.0106], ["N", 0.0028, 0.8278, 0.0109], ["N", 0.9962, 0.3301, 0.01], ["Ga", 0.1667, 0.6656, 0.0482], ["Ga", 0.3322, 0.9989, 0.0514], ["Ga", 0.167, 0.1671, 0.0479], ["Ga", 0.3311, 0.4988, 0.0484], ["Ga", 0.4999, 0.833, 0.0481], ["Ga", 0.5001, 0.3348, 0.0509], ["Ga", 0.6641, 0.6673, 0.0494], ["Ga", 0.8336, 0.9992, 0.0475], ["Ga", 0.669, 0.1672, 0.0508], ["Ga", 0.833, 0.4966, 0.0491], ["Ga", 0.003, 0.8357, 0.0489], ["Ga", 0.9995, 0.3327, 0.0474], ["N", 0.0, 0.5, 0.0612], ["N", 0.1667, 0.8333, 0.0612], ["N", 0.0, 0.0, 0.0612], ["N", 0.1667, 0.3333, 0.0612], ["N", 0.3333, 0.6667, 0.0612], ["N", 0.3333, 0.1667, 0.0612], ["N", 0.5, 0.5, 0.0612], ["N", 0.6667, 0.8333, 0.0612], ["N", 0.5, 0.0, 0.0612], ["N", 0.6667, 0.3333, 0.0612], ["N", 0.8333, 0.6667, 0.0612], ["N", 0.8333, 0.1667, 0.0612], ["Ga", 0.0, 0.5, 0.0982], ["Ga", 0.1667, 0.8333, 0.0982], ["Ga", 0.0, 0.0, 0.0982], ["Ga", 0.1667, 0.3333, 0.0982], ["Ga", 0.3333, 0.6667, 0.0982], ["Ga", 0.3333, 0.1667, 0.0982], ["Ga", 0.5, 0.5, 0.0982], ["Ga", 0.6667, 0.8333, 0.0982], ["Ga", 0.5, 0.0, 0.0982], ["Ga", 0.6667, 0.3333, 0.0982], ["Ga", 0.8333, 0.6667, 0.0982], ["Ga", 0.8333, 0.1667, 0.0982], ["N", 0.1667, 0.6667, 0.1103], ["N", 0.3333, 1.0, 0.1103], ["N", 0.1667, 0.1667, 0.1103], ["N", 0.3333, 0.5, 0.1103], ["N", 0.5, 0.8333, 0.1103], ["N", 0.5, 0.3333, 0.1103], ["N", 0.6667, 0.6667, 0.1103], ["N", 0.8333, 1.0, 0.1103], ["N", 0.6667, 0.1667, 0.1103], ["N", 0.8333, 0.5, 0.1103], ["N", 0.0, 0.8333, 0.1103], ["N", 1.0, 0.3333, 0.1103], ["Ga", 0.1667, 0.6667, 0.1473], ["Ga", 0.3333, 1.0, 0.1473], ["Ga", 0.1667, 0.1667, 0.1473], ["Ga", 0.3333, 0.5, 0.1473], ["Ga", 0.5, 0.8333, 0.1473], ["Ga", 0.5, 0.3333, 0.1473], ["Ga", 0.6667, 0.6667, 0.1473], ["Ga", 0.8333, 1.0, 0.1473], ["Ga", 0.6667, 0.1667, 0.1473], ["Ga", 0.8333, 0.5, 0.1473], ["Ga", 0.0, 0.8333, 0.1473], ["Ga", 1.0, 0.3333, 0.1473], ["N", 0.0, 0.5, 0.1594], ["N", 0.1667, 0.8333, 0.1594], ["N", 0.0, 0.0, 0.1594], ["N", 0.1667, 0.3333, 0.1594], ["N", 0.3333, 0.6667, 0.1594], ["N", 0.3333, 0.1667, 0.1594], ["N", 0.5, 0.5, 0.1594], ["N", 0.6667, 0.8333, 0.1594], ["N", 0.5, 0.0, 0.1594], ["N", 0.6667, 0.3333, 0.1594], ["N", 0.8333, 0.6667, 0.1594], ["N", 0.8333, 0.1667, 0.1594], ["Ga", 0.0, 0.5, 0.1965], ["Ga", 0.1667, 0.8333, 0.1965], ["Ga", 0.0, 0.0, 0.1965], ["Ga", 0.1667, 0.3333, 0.1965], ["Ga", 0.3333, 0.6667, 0.1965], ["Ga", 0.3333, 0.1667, 0.1965], ["Ga", 0.5, 0.5, 0.1965], ["Ga", 0.6667, 0.8333, 0.1965], ["Ga", 0.5, 0.0, 0.1965], ["Ga", 0.6667, 0.3333, 0.1965], ["Ga", 0.8333, 0.6667, 0.1965], ["Ga", 0.8333, 0.1667, 0.1965], ["N", 0.1667, 0.6667, 0.2086], ["N", 0.3333, 1.0, 0.2086], ["N", 0.1667, 0.1667, 0.2086], ["N", 0.3333, 0.5, 0.2086], ["N", 0.5, 0.8333, 0.2086], ["N", 0.5, 0.3333, 0.2086], ["N", 0.6667, 0.6667, 0.2086], ["N", 0.8333, 1.0, 0.2086], ["N", 0.6667, 0.1667, 0.2086], ["N", 0.8333, 0.5, 0.2086], ["N", 0.0, 0.8333, 0.2086], ["N", 1.0, 0.3333, 0.2086], ["H", 0.3333, 1.0, 0.2278], ["H", 0.1667, 0.1667, 0.2278], ["H", 0.3333, 0.5, 0.2278], ["H", 0.5, 0.8333, 0.2278], ["H", 0.6667, 0.6667, 0.2278], ["H", 0.6667, 0.1667, 0.2278], ["H", 0.8333, 0.5, 0.2278], ["H", 0.0, 0.8333, 0.2278], ["H", 1.0, 0.3333, 0.2278], ["Sr", 0.3128, 0.4232, 0.6522], ["O", 0.9572, 0.469, 0.646], ["O", 0.2259, 0.1903, 0.9064], ["Sr", 0.7713, 0.7677, 0.7676], ["Sr", 0.6965, 0.2479, 0.7022], ["O", 0.6807, 0.5638, 0.6294], ["O", 0.2925, 0.0365, 0.7334], ["Sr", 0.2588, 0.1775, 0.9487], ["O", 0.0661, 0.7428, 0.9057], ["Sr", 0.6885, 0.5543, 0.8294], ["Sr", 0.7768, 0.3234, 0.9425], ["Al", 0.0264, 0.8433, 0.5775], ["O", 0.2573, 0.6551, 0.7353], ["O", 0.2191, 0.9044, 0.8515], ["Sr", 0.4714, 0.1405, 0.769], ["O", 0.9347, 0.3679, 0.7898], ["Al", 0.6634, 0.707, 0.6421], ["O", 0.9378, 0.3038, 0.9145], ["Sr", 0.3379, 0.2216, 0.7037], ["O", 0.6331, 0.7901, 0.962], ["O", 0.8738, 0.696, 0.5657], ["O", 0.6302, 0.7994, 0.6186], ["Sr", 0.3779, 0.3717, 0.787], ["Al", 0.0422, 0.5384, 0.6767], ["O", 0.6814, 0.2389, 0.7455], ["Sr", 0.7279, 0.2706, 0.8206], ["O", 0.9329, 0.1436, 0.6243], ["Sr", 0.4427, 0.7967, 0.7667], ["O", 0.2436, 0.1066, 0.7969], ["O", 0.5001, 0.1701, 0.9786], ["Sr", 0.0751, 0.9564, 0.8836], ["O", 0.8647, 0.5137, 0.843], ["Sr", 0.2814, 0.7971, 0.884], ["O", 0.8203, 0.81, 0.6601], ["Sr", 0.1493, 0.3924, 0.7183], ["Sr", 0.9623, 0.2584, 0.6659], ["O", 0.4932, 0.4801, 0.9665], ["O", 0.984, 0.7614, 0.7634], ["O", 0.872, 0.99, 0.747], ["Sr", 0.4046, 0.6964, 0.6957], ["O", 0.7339, 0.0736, 0.681], ["O", 0.057, 0.7013, 0.682], ["O", 0.1921, 0.5182, 0.6762], ["Sr", 0.0172, 0.7578, 0.9468], ["O", 0.1607, 0.2888, 0.7601], ["O", 0.9426, 0.408, 0.6999], ["Sr", 0.0531, 0.2564, 0.8764], ["O", 0.245, 0.4635, 0.6119], ["O", 0.2722, 0.7128, 0.8033], ["O", 0.1263, 0.4595, 0.5565], ["Sr", 0.0729, 0.0428, 0.6427], ["O", 0.5833, 0.0224, 0.7895], ["Al", 0.5169, 0.5734, 0.7371], ["O", 0.3494, 0.6513, 0.964], ["O", 0.6346, 0.7904, 0.5646], ["Sr", 0.0468, 0.1953, 0.8097], ["O", 0.9828, 0.5234, 0.9629], ["Sr", 0.436, 0.9197, 0.8277], ["Sr", 0.9373, 0.6824, 0.6418], ["Sr", 0.1754, 0.5061, 0.7751], ["O", 0.5329, 0.1445, 0.8485], ["O", 0.5493, 0.3181, 0.6798], ["Sr", 0.3357, 0.1748, 0.8415], ["O", 0.1311, 0.1973, 0.681], ["Sr", 0.9102, 0.0879, 0.9357], ["Sr", 0.6517, 0.5589, 0.6918], ["Sr", 0.1096, 0.0465, 0.7566], ["O", 0.7546, 0.1195, 0.9659], ["O", 0.0703, 0.0839, 0.8473], ["O", 0.3153, 0.2009, 0.6252], ["O", 0.053, 0.8673, 0.6101], ["Sr", 0.8046, 0.1485, 0.7649], ["O", 0.0175, 0.9925, 0.5659], ["Sr", 0.6083, 0.8057, 0.8986], ["Sr", 0.0702, 0.5226, 0.8282], ["Sr", 0.6801, 0.014, 0.6385], ["O", 0.6805, 0.3328, 0.5667], ["O", 0.8668, 0.1992, 0.8467], ["O", 0.856, 0.9668, 0.8945], ["Sr", 0.5616, 0.3063, 0.6363], ["Sr", 0.7943, 0.4703, 0.7635], ["Sr", 0.1629, 0.4829, 0.9329], ["O", 0.474, 0.5988, 0.768], ["Al", 0.6576, 0.1704, 0.5781], ["O", 0.8145, 0.1721, 0.5674], ["Al", 0.4882, 0.6226, 0.9524], ["O", 0.0199, 0.9811, 0.9623], ["O", 0.6182, 0.1515, 0.6107], ["O", 0.1697, 0.8342, 0.5651], ["Sr", 0.9222, 0.5094, 0.886], ["O", 0.6829, 0.3609, 0.9059], ["Sr", 0.2437, 0.2762, 0.5874], ["O", 0.6463, 0.5241, 0.7379], ["O", 0.4552, 0.5867, 0.9204], ["Sr", 0.3362, 0.0157, 0.5953], ["Sr", 0.8158, 0.9678, 0.5881], ["O", 0.6035, 0.7418, 0.7225], ["O", 0.5148, 0.0149, 0.5657], ["Sr", 0.4754, 0.9223, 0.9517], ["Sr", 0.0063, 0.3835, 0.6042], ["O", 0.1657, 0.5368, 0.8734], ["Sr", 0.4824, 0.3921, 0.8989], ["O", 0.5051, 0.9442, 0.9099], ["O", 0.5245, 0.6348, 0.6637], ["O", 0.1445, 0.3051, 0.9625], ["Sr", 0.073, 0.8609, 0.813], ["O", 0.3967, 0.4678, 0.7132], ["O", 0.2263, 0.4123, 0.8162], ["O", 0.3466, 0.1683, 0.5658], ["O", 0.8238, 0.8014, 0.8143], ["O", 0.4793, 0.4419, 0.8563], ["Sr", 0.4248, 0.6644, 0.5893], ["Sr", 0.1309, 0.7767, 0.7269], ["Sr", 0.6617, 0.535, 0.5841], ["Sr", 0.7997, 0.9504, 0.8457], ["O", 0.539, 0.8199, 0.857], ["O", 0.2385, 0.8772, 0.9666], ["Sr", 0.8054, 0.9306, 0.703], ["Sr", 0.6623, 0.1506, 0.8828], ["O", 0.445, 0.4826, 0.5653], ["Sr", 0.3723, 0.5745, 0.8469], ["O", 0.6038, 0.376, 0.7957]]}, "definitions": "The barrier for holes is the channel's valence edge less the insulator's, and that for electrons is the insulator's conduction edge less the channel's. By our own rule, the glass's valence edge passes over one filled level for every 20 anions, which in oxides usually puts it 0.2 to 0.7 eV under the highest, and with nitrogen can put it further. Its conduction edge passes over up to as many empty levels that are spread over fewer than ten atoms.", "run_times": ["r²SCAN and HSE06 on the channel's crystal (4 atoms): 11 s on 16 vCPUs (Intel Xeon).", "melt, quench and vibrations of the glass with PET-MAD, 6 runs (113 atoms): 2,340 to 8,472 s each on 4 vCPUs (AMD EPYC).", "r²SCAN relaxation of the glass in the DFT code, 6 runs (113 atoms): 171 to 384 s each on 16 vCPUs (AMD EPYC, Intel Xeon).", "levels of the glass in the DFT code, once with HSE06 and twice with dielectric-dependent PBE0, 6 runs (113 atoms): 332 to 645 s each on 16 vCPUs (AMD EPYC, Intel Xeon).", "melt and quench of the insulator on the channel with PET-MAD, 10 runs (290 atoms): 685 to 2,175 s each on 16 vCPUs (AMD EPYC, Intel Xeon).", "r²SCAN relaxation of the stack in the DFT code, 10 runs (380 atoms): 711 to 2,630 s each on 16 vCPUs (Intel Xeon)."]}